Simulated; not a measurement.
{"formula": "BaNi6B4", "space_group": "P-3m1", "property": "relaxed structure and formation energy", "method": {"name": "r²SCAN", "program": "dft", "known_error": "On alloys and other crystals with few anions or none in our tests, it missed measured formation enthalpies by 0.05 eV per atom and volumes by 1.5% on average. Its competing phases and elements may have used any of our builds. Put on one zero, their energies agreed within 0.13 meV per atom in nine of ten, but about one magnetic run in fifty ended in another state."}, "notes": ["A learned potential took the relaxation's first steps, and DFT finished it. No distortion of lower symmetry was looked for, except any that an order of spins or orbitals brings, so the crystal may be unstable against one.", "The hull is built from a list of measured and predicted phases of these elements, in the same method. Most of those were relaxed by a learned potential and then loosely by DFT, which in a few left the potential's cell as it was.", "In our tests the cohesive energies of 22 transition metals missed by 0.4 eV per atom on average, and a compound carries its elements' errors in proportion.", "The states at the Fermi level are averaged over about 0.1 eV.", "A label such as B1 counts that element's sites, in the structure's order.", "The formation energy is relative to bcc Ba, ferromagnetic fcc Ni and α-rhombohedral B.", "Our list of phases has no other structure of this formula, so none was compared."], "values": {"formation_energy_eV_per_atom": -0.273, "energy_above_hull_meV_per_atom": 59, "cohesive_energy_eV_per_atom": 5.25, "band_gap_eV": 0.0, "states_at_fermi_level_per_eV_per_atom": 0.51, "unenhanced_sommerfeld_coefficient_mJ_per_K2_per_mol_of_atoms": 1.21, "density_g_per_cm3": 6.53, "volume_Å3_per_atom": 12.31, "magnetic_order": "none", "dimensions_of_bonding": 3, "is_polar": false, "nearest_neighbours_Å": {"B–B": 1.72, "Ni–B": 2.06, "Ba–Ni": 3.12}, "neighbours": {"Ba": "12 Ni at 3.12 Å", "Ni": "4 B at 2.06 to 2.09 Å, 4 Ni (1 at 2.39 and 3 at 2.46 Å) and 2 Ba at 3.12 Å", "B1": "1 B at 1.72 Å and 6 Ni (3 at 2.06 and 3 at 2.07 Å)", "B2": "1 B at 1.72 Å and 6 Ni (3 at 2.08 and 3 at 2.09 Å)"}, "lowest_mixture_of_other_formulas": [{"formula": "Ba2Ni9B6", "space_group": "R-3c", "share_of_atoms": 0.515, "formation_energy_eV_per_atom": -0.324, "structure_is_from": "the Materials Project"}, {"formula": "BaNi12B6", "space_group": "R-3m", "share_of_atoms": 0.432, "formation_energy_eV_per_atom": -0.319, "structure_is_from": "the Materials Project"}, {"formula": "BaB6", "space_group": "Pm-3m", "share_of_atoms": 0.053, "formation_energy_eV_per_atom": -0.503, "structure_is_from": "the Materials Project"}], "energy_above_that_mixture_meV_per_atom": 59}, "structure": {"cell": {"a": 5.73, "c": 4.761}, "sites": [["Ba", "1a", 0, 0, 0], ["Ni", "6i", 0.4767, 0.5233, 0.2536], ["B", "2d", "1/3", "2/3", 0.5708], ["B", "2d", "1/3", "2/3", 0.932]], "relaxed_in": "r²SCAN", "before_relaxation": {"source": "a guess, made by putting other elements into another crystal's structure, and relaxing or resizing it with learned potentials", "space_group": "P-3m1", "cell": {"a": 5.74, "c": 4.751}, "sites": [["Ba", "1a", 0, 0, 0], ["Ni", "6i", 0.4776, 0.5224, 0.2529], ["B", "2d", "1/3", "2/3", 0.5676], ["B", "2d", "1/3", "2/3", 0.9345]]}}, "notes_on_the_results": {"notes": ["The relaxed crystal is itself among the listed phases, one built by analogy with a form of BaPt₆B₄.", "No lower state came from starting with parallel or opposed spins."]}, "run_times": {"relaxation_and_ground_state": ["The learned potential PET-OMat, first guess at the structure, which DFT may not use (11 atoms): 10 s on 4 vCPUs (AMD EPYC).", "r²SCAN single point, 8 runs (11 atoms): from 7 s (252 k-points, light settings) to 19 s (252 k-points, spin-polarised, light settings) on 4 vCPUs (AMD EPYC), summing to 1.7 min.", "r²SCAN single point, 4 runs (spin-polarised, light settings): from 9 s to 17 s (both of those: 11 atoms, 252 k-points) on 16 vCPUs (AMD EPYC), summing to 51 s.", "r²SCAN relaxation (11 atoms, 384 k-points, 5 steps): 6 s on 16 vCPUs (AMD EPYC).", "r²SCAN single point with band energies (11 atoms, 384 k-points, bands at 202 k-points): 12 s on 16 vCPUs (AMD EPYC).", "Together these used 26 vCPU-minutes."]}}